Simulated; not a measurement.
{"material": "amorphous Sn₅₀Ge₃₀W₂₀ oxide", "nominal_atomic_percent": {"Ge": 9.38, "O": 68.75, "Sn": 15.62, "W": 6.25}, "how_its_cells_were_made": "The learned potential PET-MAD-S 1.6 cooled 6 melts of about 100 atoms (starting temperature 3600 to 4100 K) at 80 to 90 K/ps, with its pressure corrected to DFT's, to 45% of their starting temperature, and then to 300 K in a few ps. VASP, in r²SCAN+rVV10 without spin, then relaxed each glass's atoms and volume at 0 K. Springs kept the hot anions from pairing. So fast a quench leaves more disorder than a real glass has, and the composition may really crystallise or unmix.", "cell": "Number 2 of 6. One cell's values scatter about the glass's.", "atoms_in_the_cell": {"Ge": 10, "O": 68, "Sn": 15, "W": 6}, "structure": {"method": "A learned potential's quench, last relaxed in r²SCAN+rVV10 by our DFT code.", "cubic_cell_side_angstrom": 11.333, "positions_angstrom": {"Ge": [[3.03, 10.06, 0.66], [7.12, 10.56, 4.8], [4.13, 1.32, 8.45], [0.98, 0.48, 8.25], [10.69, 2.92, 9.37], [9.05, 10.36, 8.99], [11.16, 6.94, 2.75], [4.74, 2.6, 11.11], [10.92, 5.54, 5.62], [1.86, 9.64, 6.35]], "O": [[10.47, 5.64, 1.85], [1.55, 10.84, 1.06], [7.25, 10.85, 1.18], [2.91, 5.33, 10.04], [1.17, 5.51, 6.42], [3.97, 0.83, 3.61], [8.8, 3.12, 6.42], [3.15, 3.6, 7.41], [10.06, 8.32, 2.2], [6.05, 10.04, 3.56], [10.5, 10.5, 9.89], [8.24, 4.13, 1.24], [7.46, 0.85, 5.32], [8.55, 8.69, 8.61], [2.83, 8.76, 10.81], [0.75, 1.97, 2.67], [9.05, 3.52, 9.25], [5.0, 11.17, 8.83], [9.53, 2.38, 3.15], [9.13, 10.92, 7.36], [1.23, 8.16, 5.77], [4.82, 10.96, 5.82], [5.17, 6.84, 2.58], [1.56, 0.38, 9.85], [6.89, 9.52, 6.26], [1.69, 2.21, 5.23], [6.72, 6.36, 0.11], [2.6, 5.82, 3.98], [7.91, 6.79, 2.72], [4.9, 2.01, 7.01], [0.13, 10.14, 3.7], [7.65, 6.25, 8.45], [5.18, 5.33, 5.19], [0.6, 10.44, 7.26], [5.93, 8.11, 8.21], [1.3, 7.77, 2.44], [7.46, 6.72, 5.47], [3.64, 2.26, 9.79], [3.52, 9.29, 2.21], [2.4, 10.74, 5.06], [3.84, 2.52, 1.27], [3.25, 9.06, 7.3], [10.13, 11.17, 1.43], [8.7, 10.11, 4.08], [0.43, 4.19, 8.97], [2.63, 0.87, 7.51], [10.57, 1.01, 5.08], [7.78, 4.3, 4.11], [3.35, 6.48, 0.82], [5.34, 4.19, 10.88], [4.46, 10.98, 0.3], [5.69, 4.34, 2.53], [11.02, 4.07, 4.61], [10.73, 6.79, 4.44], [10.99, 1.66, 8.04], [9.04, 7.38, 10.93], [3.75, 5.86, 7.08], [9.71, 5.73, 6.83], [6.24, 4.19, 7.41], [10.81, 2.12, 10.91], [6.09, 1.51, 10.94], [3.83, 8.18, 4.58], [0.67, 6.84, 11.26], [6.19, 9.13, 10.68], [7.7, 11.14, 9.78], [6.73, 1.89, 2.72], [1.69, 7.07, 8.75], [4.33, 3.02, 4.89]], "Sn": [[3.19, 7.27, 2.74], [4.12, 10.11, 3.98], [5.14, 5.55, 0.94], [2.03, 5.05, 8.25], [4.83, 2.53, 2.96], [5.09, 9.75, 7.43], [8.35, 4.53, 7.71], [0.12, 0.29, 11.27], [8.7, 6.16, 1.07], [3.44, 1.23, 5.58], [6.54, 6.02, 3.86], [7.58, 7.76, 7.04], [9.09, 1.24, 6.39], [7.3, 7.62, 9.99], [2.68, 6.82, 5.67]], "W": [[8.03, 3.18, 2.76], [4.71, 4.15, 6.49], [10.03, 10.02, 2.83], [0.19, 2.34, 4.24], [2.17, 7.02, 10.51], [6.33, 10.94, 11.09]]}}, "density": {"method": "The volume that VASP's r²SCAN+rVV10 gave after the learned potential's quench.", "known_error": "It was 4% from the measured density (root mean square) in 45 oxide glasses and dense films.", "g_per_cm3": 5.36}, "thermal_conductivity": {"method": "Calculated by the harmonic theory of Allen and Feldman, in r²SCAN+rVV10 without spin, by our plane-wave PAW DFT code. That relaxed the cell's atoms again at its volume, to 0.003 eV/Å, and found its force constants by perturbation theory, at 500 eV and Γ. They were interpolated to 4×4×4 wavevectors, with the long-ranged forces of the Born charges. A mode's diffusivity sums its couplings to the others by the heat flux, and we gave that sum's delta function a Gaussian's standard deviation of 1.1 meV, which is four spacings of the lower half of the modes. The modes have Bose–Einstein statistics, and the structure is frozen at every temperature. Anharmonicity, the long free paths of sound waves, any electrons' heat and a film's interfaces are left out.", "known_error": "It usually reads low, and it failed its check on films. For about 55 bulk oxide glasses at room temperature, it gave a median 0.8 of the measured value, and 0.65 to 1.1 for eight in ten. About a quarter of those were measured as diffusivities, which we multiplied by our own heat capacities. For 19 oxide and nitride films the median was 0.8 too, but that range was 0.5 to 1.6, and it predicted the changes between one laboratory's films no better than assuming none. In–Zn and In–Ga–Zn oxides read 0.45 to 0.75, and no oxide of Hf or Zr could be checked. Other temperatures are nearly unchecked, and the cold values can be much lower still, as Si₃N₄'s was at 100 K.", "at_300_k_w_per_m_k": 0.539, "along_x_y_and_z_at_300_k_w_per_m_k": [0.554, 0.541, 0.522], "by_temperature_w_per_m_k": {"100 K": 0.326, "150 K": 0.414, "200 K": 0.47, "250 K": 0.51, "300 K": 0.539, "400 K": 0.578, "500 K": 0.601, "600 K": 0.616}}, "dielectric_response": {"method": "Perturbation theory in r²SCAN+rVV10 by our DFT code, on a shifted 2×2×2 mesh, with the ions' part from the harmonic modes at Γ. One soft mode can dominate that part in a cell.", "known_error": "These weren't themselves checked against measurements. In 356 oxide cells both constants were a median 2% above those of a method in VASP, whose static constant erred by about 25% against measured oxides. That one was 1.6 to 1.8 times too high for five of nine films with much La or Zr, and only 0.4 to 0.6 of the four highest measured constants, those of Nb₂O₅, SrTa₂O₆, LaLuO₃ and a bismuth borate.", "electronic_dielectric_constant": 3.43, "static_dielectric_constant": 9.55, "mean_born_charges_e": {"Ge": 3.59, "O": -1.83, "Sn": 3.97, "W": 4.79}}, "run_times": ["r²SCAN+rVV10 relaxation, perturbation theory with a field and Allen–Feldman sums in our DFT code (99 atoms): 637 s on 16 vCPUs (AMD EPYC)."]}